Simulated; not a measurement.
{"formula": "Ag3VO4", "space_group": "C2/c", "property": "relaxed structure and ground state", "method": {"name": "r²SCAN", "program": "dft", "in_general": "The crystal is relaxed with density functional theory in a plane-wave PAW code, using r²SCAN, a meta-GGA functional, with spin. DFT starts from a learned potential's guess (PET-MAD or PET-OMat) where that lies near the starting structure, and from the starting structure too where the guess goes far. A few collinear magnetic orders are tried wherever a moment survives, and the relaxation keeps the starting symmetry unless such an order lowers it. All this is at 0 K, for perfectly ordered crystals, without zero-point energy, spin–orbit coupling, a Hubbard U or long-range dispersion forces."}, "values": {"volume_Å3_per_atom": 14.45, "density_g_per_cm3": 6.3, "formation_energy_eV_per_atom": -1.264, "cohesive_energy_eV_per_atom": 4.34, "band_gap_eV": 1.16, "least_direct_gap_eV": 1.47, "magnetic_order": "none"}, "structure": {"cell": {"a": 10.083, "b": 4.986, "c": 10.202, "beta": 115.64}, "sites": [["Ag", "4a", 0, 0, 0], ["Ag", "8f", 0.2378, 0.4528, 0.0945], ["V", "4e", 0, 0.5358, 0.25], ["O", "8f", 0.0931, 0.3329, 0.3979], ["O", "8f", 0.1207, 0.2653, 0.7127]], "relaxed_in": "r²SCAN", "starting_structure": "a measured one from the Crystallography Open Database", "before_relaxation": {"space_group": "C2/c", "cell": {"a": 10.177, "b": 4.979, "c": 10.215, "beta": 115.69}, "sites": [["Ag", "4a", 0, 0, 0], ["Ag", "8f", 0.2398, 0.4592, 0.0977], ["V", "4e", 0, 0.5362, 0.25], ["O", "8f", 0.0936, 0.3343, 0.3973], ["O", "8f", 0.1185, 0.2639, 0.7107]]}}, "measured": ["Measured at 100 K: a = 10.177 Å, b = 4.979 Å, c = 10.215 Å and β = 115.69° (Cloet et al., Chemistry of Materials, 2012; COD 4001677). The relaxed volume is 0.9% smaller. In the measured cell, the relaxed fractional coordinates put every atom within 0.05 Å of its measured place."], "notes_on_the_results": {"notes": ["Relaxed Ag₃VO₄: space group C2/c, 16 atoms in the primitive cell, 14.45 Å³ per atom, 6.30 g/cm³", "Neighbours: Ag1 has 4 O (2 at 2.36 and 2 at 2.38 Å) and 4 Ag (2 at 3.13 and 2 at 3.19 Å) [AgO₄ square, angles 82 to 98°]. Ag2 has 4 O (2 at 2.16 to 2.18 and 2 at 2.46 to 2.53 Å, the nearest two 179° apart), 3 Ag (1 at 2.88, 1 at 3.13 and 1 at 3.19 Å) and 2 V at 3.19 and 3.29 Å. V has 4 O (2 at 1.72 and 2 at 1.73 Å) [VO₄ tetrahedron]. O1 has 1 V at 1.72 Å and 3 Ag (1 at 2.18, 1 at 2.36 and 1 at 2.53 Å). O2 has 1 V at 1.73 Å and 3 Ag (1 at 2.16, 1 at 2.38 and 1 at 2.46 Å).", "Formation energy: −1.264 eV per atom, from fcc Ag (space group Fm-3m), bcc V (space group Im-3m) and O₂ molecules.", "Magnetism: no moments. No lower state came from starting with parallel or opposed spins.", "Band gap (r²SCAN): 1.16 eV, indirect, from a point near k = (0, 0.59, 0) to a point near k = (0, 0.13, 0). The least direct gap is 1.47 eV, at a point near k = (0, 0.3, 0). Here k is in the reciprocal axes of the conventional cell."]}, "run_times": {"this_calculation": ["r²SCAN single point, 3 runs (16 atoms): from 9 s (30 k-points, light settings) to 18 s (50 k-points, spin-polarised) on 4 vCPUs (AMD EPYC), summing to 41 s.", "r²SCAN single point (16 atoms, 192 k-points): 9 s on 16 vCPUs (AMD EPYC).", "r²SCAN relaxation (16 atoms, 50 k-points, 7 steps): 11 s on 16 vCPUs (AMD EPYC).", "r²SCAN single point with band energies (16 atoms, 50 k-points, bands at 98 k-points): 10 s on 16 vCPUs (AMD EPYC).", "r²SCAN single point with band energies, 2 runs (16 atoms, 50 k-points): 14 s (bands at 15 k-points) and 17 s (bands at 27 k-points) on 4 vCPUs (AMD EPYC).", "Together these used 13 vCPU-minutes."]}}